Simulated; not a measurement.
{"formula": "Sc4GeCl6", "space_group": "Pbam", "property": "electric field gradients and quadrupole couplings", "method": {"name": "r²SCAN+rVV10", "program": "dft", "known_error": "In our tests on 74 crystals, 83 quadrupole couplings of various elements lay typically 10% from the measured ones, and within 25% four times in five, though small ones can be far off."}, "notes": ["The gradients are for atoms at rest. Vzz is the tensor's principal value of largest size. A coupling is the size of eQVzz/h, for the isotope's tabulated quadrupole moment Q (Stone, IAEA, INDC(NDS)-0833, 2021). A site's number counts its element's sites in the structure's order."], "caution": "Some of these results are doubtful; see the notes after them.", "values": {"sites": {"Sc1": {"Vzz_1e21_V_per_m2": -3.38, "asymmetry": 0.06, "isotope": "45Sc", "quadrupole_coupling_size_MHz": 18.0, "highest_NQR_line_MHz": 3.85}, "Sc2": {"Vzz_1e21_V_per_m2": 3.21, "asymmetry": 0.18, "isotope": "45Sc", "quadrupole_coupling_size_MHz": 17.1, "highest_NQR_line_MHz": 3.65}, "Ge": {"Vzz_1e21_V_per_m2": -2.11, "asymmetry": 0.85, "isotope": "73Ge", "quadrupole_coupling_size_MHz": 10.0, "highest_NQR_line_MHz": 1.56}, "Cl1": {"Vzz_1e21_V_per_m2": -6.19, "asymmetry": 0.73, "Vzz_axis": "at 80° to its shortest bond (to Sc)", "isotope": "35Cl", "quadrupole_coupling_size_MHz": 12.2, "highest_NQR_line_MHz": 6.64}, "Cl2": {"Vzz_1e21_V_per_m2": -1.74, "asymmetry": 0.05, "Vzz_axis": "at 68° to its shortest bond (to Sc)", "isotope": "35Cl", "quadrupole_coupling_size_MHz": 3.44, "highest_NQR_line_MHz": 1.72}, "Cl3": {"Vzz_1e21_V_per_m2": -1.74, "asymmetry": 0.0, "Vzz_axis": "at 68° to its shortest bond (to Sc)", "isotope": "35Cl", "quadrupole_coupling_size_MHz": 3.44, "highest_NQR_line_MHz": 1.72}}}, "structure": {"cell": {"a": 11.996, "b": 12.689, "c": 3.692}, "sites": [["Sc", "4g", 0.1232, 0.1632, 0], ["Sc", "4h", 0.1237, 0.9164, 0.5], ["Ge", "2a", 0, 0, 0], ["Cl", "4g", 0.2534, 0.8338, 0], ["Cl", "4h", 0.0055, 0.2544, 0.5], ["Cl", "4h", 0.2474, 0.5879, 0.5]], "relaxed_in": "r²SCAN+rVV10", "starting_structure": "a guess, made by putting other elements into another crystal's structure, and relaxing or resizing it with learned potentials"}, "ground_state": {"method": "r²SCAN+rVV10", "program": "dft", "energy_above_hull_meV_per_atom": 2, "magnetic_order": "none"}, "notes_on_the_results": {"notes": ["By Löwdin's projections, Cl1's p orbital along the axis of Vzz holds 1.91 electrons, and the two across it 1.81 each on average; Cl2's p orbital along the axis of Vzz holds 1.83 electrons, and the two across it 1.81 each on average; Cl3's p orbital along the axis of Vzz holds 1.83 electrons, and the two across it 1.81 each on average. These counts move charge from anions to cations, so they compare only between sites with like neighbours, and to about 0.03 electron. In our tests an imbalance of under 0.2 electron followed the gradient poorly.", "At Sc1, Sc2 and Ge, a coarser mesh of k-points may change the gradient by up to a quarter, or by 0.04 × 10²¹ V/m² where it is small.", "Where the asymmetry is near 1, Vzz's sign and axis say little."]}, "run_times": {"this_property": ["r²SCAN+rVV10 single point with electric field gradients, 2 runs (22 atoms): 11 s (162 k-points) and 33 s (336 k-points) on 16 vCPUs.", "r²SCAN+rVV10 single point (22 atoms, 162 k-points): 32 s on 16 vCPUs (Intel Xeon).", "Together these used 20 vCPU-minutes."]}}